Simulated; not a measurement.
{"formula": "V(SH)S", "space_group": "P2_1/m", "property": "effective masses", "method": {"name": "r²SCAN+rVV10 without spin–orbit coupling or phonons, as the bare bands' conductivity masses, averaged over each edge's carriers at 300 K", "program": "The DFT code and BoltzTraP2 26.3.1"}, "notes": ["The layers lie in the ab plane.", "A carrier's mass is the harmonic mean over directions.", "The distance to the next band is the least at one k-point, among the states within 0.1 eV of the edge.", "The moments are held in their order, which a real crystal may have lost at 300 K. Another order, even of nearly the same energy, can halve or double a heavy mass.", "The remaining notes are on the crystal's structure and ground state.", "Without a U, the gap in r²SCAN+rVV10 of a compound with moments on an open d shell can be several times too narrow.", "r²SCAN+rVV10 can choose the wrong magnetic order, or give one to a crystal that really has none."], "caution": "Some of these results are doubtful; see the notes after them.", "values": {"electron_mass_mₑ": 4.1, "electron_masses_by_direction_mₑ": {"along a": 1.8, "along b": 7.2, "normal to the ab plane": 38}, "electron_mass_within_layers_mₑ": 2.8, "electron_density_of_states_mass_mₑ": 6.8, "effective_density_of_conduction_states_at_300_K_per_cm3": 4.4e+20, "distance_to_the_next_conduction_band_of_its_spin_eV": 0.0, "hole_mass_mₑ": 2.9, "hole_masses_by_direction_mₑ": {"along b": 1.7, "at 3° from a": 3.5, "at 3° from the normal to the ab plane": 6.4}, "hole_mass_within_layers_mₑ": 2.3, "hole_density_of_states_mass_mₑ": 4.2, "effective_density_of_valence_states_at_300_K_per_cm3": 2.1e+20, "distance_to_the_next_valence_band_of_its_spin_eV": 0.28}, "structure": {"cell": {"a": 5.965, "b": 3.564, "c": 6.568, "beta": 106.8}, "sites": [["V", "2e", 0.2061, 0.25, 0.005], ["H", "2e", 0.7241, 0.25, 0.3976], ["S", "2e", 0.6429, 0.25, 0.1808], ["S", "2e", 0.8408, 0.25, 0.765]], "relaxed_in": "r²SCAN+rVV10", "starting_structure": "a calculated one from the Alexandria database"}, "ground_state": {"method": "r²SCAN+rVV10", "program": "dft", "energy_above_hull_meV_per_atom": 19, "magnetic_order": "antiferromagnetic", "kind_of_order_is_decided_in_this_method": false}, "notes_on_the_results": {"notes": ["The gap of these bands, 0.81 eV, is well under HSE06's, 1.65, but HSE06 can overstate the gaps of such compounds, so either may be the nearer.", "The magnetic cell is twice as large as the crystal's primitive cell. That folds the bands, so the next band can be the same one, brought from another wavevector."], "on_the_method": {"known_error": "We have no test on magnets or on bands as narrow as its electrons', whose masses depend strongly on the functional, and whose real carriers often hop as small polarons."}}, "run_times": {"this_property": ["r²SCAN+rVV10 single point with band energies, 7 runs (16 atoms, 160 k-points, spin-polarised): from 7 s (bands at 1 k-point) to 25 s (bands at 320 k-points) on 16 vCPUs, summing to 2.0 min.", "BoltzTraP2, band interpolation and Boltzmann transport (16 atoms, 14 bands, 577 irreducible k-points): 32 s on 4 vCPUs (Intel Xeon).", "Together these used 35 vCPU-minutes."]}}